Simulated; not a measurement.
{"step": "HCOOH* → COOH* + H*", "covered_by": "N(CH3)2*, 4 in the cell, or 3.6 a nm²", "face": "Mo(321)", "about": "Part of a network of reactions for the thermal atomic layer deposition of Mo on itself. The slab was cut from the crystal at rev-vdW-DF2's lattice (a = 3.149 Å), and is 8.2 Å thick, with its lowest 45% of atoms held. It has narrow (110) terraces, between close-packed steps. In rev-vdW-DF2's tests of this slab with Cl, CO and an adatom, a finer k-mesh than the energies' moved an energy of adsorption by up to 0.02 eV (0.9%), a wider cell (where the site was the same) by 0.010 eV (0.5%), and more held layers by 0.007 eV (0.4%), where the percentages are of those energies' mean size.", "method": "Plane-wave PAW DFT in our DFT code. rev-vdW-DF2 made the structures and vibrations, from starts that learned potentials proposed, and r²SCAN+rVV10, optB88-vdW and RPBE are single points on those structures. optB88-vdW is close kin to rev-vdW-DF2, so their agreement shows little. RPBE has no dispersion, so it binds large fragments too weakly, to the slab and to each other. A star marks what is adsorbed. Energies are electronic, with no zero-point energy unless they say so. PET-MAD ran with D3 dispersion. The slab is Mo66, with its lowest 30 atoms held, in a cell of 1.11 nm² by 25 Å, with a dipole correction. Its k-mesh is 2×2 shifted for structures and 3×3 for energies, which are extrapolated from a Gaussian smearing of 0.2 eV. Each energy had a search for lower electronic states. rev-vdW-DF2's also tested for a magnet, and the other methods have spin only where it found one. In a bond or a structure the slab's atoms are marked (s) and the layer's (l), and z is from the slab's highest atom under the layer alone. Atoms count as bonded within 1.22 times the sum of their covalent radii plus 0.1 Å, and hollows of different stacking aren't told apart. Wavenumbers are with the slab held still, so by the reduced mass the stretch of a bond to one of its atoms is too low, by up to about half where that atom is much the lighter. The layer is held still too, so the stretch of a heavy atom's bond to one of its light atoms can be several times too low. The layer's copies are spectators, and whatever the equation names is added to them. Every structure has that same count, which stay whole on the slab but are arranged anew, and its energy is taken against the layer alone, as its own search arranged it, which needn't be the lowest way. What is added can squeeze the spectators into the rest of a small cell, which can cost more than on a wide face at this coverage. Only a metal atom that is added, bare or in a complex, may bond to spectators, and not if one of its ligands is their like. Any other bond to one counts as another species, and so as another step. Whether such a layer would form, or last at a process's temperature, isn't tested here. Each reactant and product is at its lowest found, in a cell of its own with the whole layer.", "the_layer_alone_in_rev-vdW-DF2": {"copies_by_their_bonds": {"N to 2 Mo": 4}}, "search": "The learned potential PET-MAD began 18 scans and 40 guesses with the bonds half made, tried tops in 64 further arrangements of the spectators, and refined the lowest. DFT tried 2 of its lowest paths, and a lower one may exist. Moves between sites, of the spectators too, are taken to be faster than the step.", "known_errors": ["Against 15 barriers of small molecules on Ru, Rh, Ir and NiAl, derived from measurements (three are those of functionals that match molecular beams, one of them RPBE), the mean absolute error was 0.41 eV (46% of the mean size) in rev-vdW-DF2, 0.50 (55%) in r²SCAN+rVV10, 0.35 (39%) in optB88-vdW and 0.16 (18%) in RPBE. On average rev-vdW-DF2 put the 7 from the gas 0.56 eV (77%) too low, the 5 splittings on the surface 0.29 eV (31%) too low and the 3 recombinations 0.28 eV (22%) too high. In rev-vdW-DF2, 29 differences between them of over 0.2 eV (0.87 on average) were 58% off, and 86% had the right sign. So rev-vdW-DF2 missed our pass mark (0.2 eV and 25%, with differences under 50% off and 85% right in sign). RPBE met it. Trends between faces are barely tested. No measured case had a halogen, a precursor or a large ligand, or was on Mo or a silicide.", "That check is of clean faces. Among spectators only two values were checked, water's binding among O on Ru and CO's barrier to burning among O on Rh (with 0.44 of a layer, against the measured 0.5), and the mean absolute error was 0.18 eV (20% of the mean size) in rev-vdW-DF2, 0.33 (37%) in r²SCAN+rVV10, 0.18 (21%) in optB88-vdW and 0.27 (30%) in RPBE. These are too few for a pass.", "A lower arrangement may exist. A fragment that is no step's reactant has seldom had such a start.", "Of 161 random states and tops on covered faces, a search twice as long from another seed found one lower by over 0.1 eV for 29 (18%), by 1.12 eV at most, and only a higher one for 25. It found one for 1 of the 2 that had none.", "In 14 random cases with no spin in the narrower cells, VASP's r²SCAN+rVV10 gave the saddles' heights over their two ends within 0.008 eV of this program's on average (1.0% of their mean size), and 0.04 eV at worst."], "outcome": "The top is a saddle that was converged on DFT's forces, with a negative curvature along its mode. DFT relaxations from its two sides gave the structures before and after it. Those could stop at 0.05 eV/Å, so either may be a shelf and no true minimum.", "top_above_the_reactants_eV": {"covered": {"rev-vdW-DF2": 0.18, "r²SCAN+rVV10": 0.15, "optB88-vdW": 0.27, "RPBE": 0.07, "range": "0.20 eV, 119% of their mean size (0.12 eV without RPBE)"}, "clean": {"rev-vdW-DF2": 0.31, "r²SCAN+rVV10": 0.3, "optB88-vdW": 0.37, "RPBE": 0.45}}, "top_above_the_free_molecule_eV": {"covered": {"rev-vdW-DF2": -1.3, "r²SCAN+rVV10": -1.64, "optB88-vdW": -1.26, "RPBE": -0.04, "range": "1.60 eV, 151% of their mean size (0.38 eV without RPBE)", "signs": "agree"}, "clean": {"rev-vdW-DF2": -1.45, "r²SCAN+rVV10": -1.75, "optB88-vdW": -1.39, "RPBE": -0.62}}, "top_above_the_products_eV": {"covered": {"rev-vdW-DF2": 1.02, "r²SCAN+rVV10": 1.12, "optB88-vdW": 1.05, "RPBE": 1.03, "range": "0.10 eV, 9% of their mean size (0.10 eV without RPBE)"}, "clean": {"rev-vdW-DF2": 0.91, "r²SCAN+rVV10": 0.98, "optB88-vdW": 0.95, "RPBE": 0.98}}, "reaction_energy_eV": {"covered": {"rev-vdW-DF2": -0.84, "r²SCAN+rVV10": -0.98, "optB88-vdW": -0.79, "RPBE": -0.96, "range": "0.19 eV, 21% of their mean size (0.19 eV without RPBE)", "signs": "agree"}, "clean": {"rev-vdW-DF2": -0.6, "r²SCAN+rVV10": -0.69, "optB88-vdW": -0.58, "RPBE": -0.54}}, "rise_of_the_top_from_the_clean_face_eV": {"rev-vdW-DF2": 0.15, "r²SCAN+rVV10": 0.12, "optB88-vdW": 0.13, "RPBE": 0.57, "range": "0.45 eV, 186% of their mean size (0.03 eV without RPBE)", "signs": "agree"}, "rates": {"about": "By transition-state theory, at kT/h over the highest in free energy of the top and the two sides, with no tunnelling, diffusion or count of equivalent paths. Where two fragments meet, a constant is per site, and is to be multiplied by both coverages. The adsorbate's atoms vibrate harmonically on a rigid slab, with imaginary modes and those under 50 cm⁻¹ raised to that, which understates the entropy of what is loosely bound. They leave out the layer's own vibrations and the entropy of its arrangements.", "°C": [200, 300, 400], "forward": {"rev-vdW-DF2_zero_point_change_to_the_top_eV": -0.12, "rev-vdW-DF2_prefactor_over_the_top_at_300_°C_per_s": "1.2e+13", "log10_rate_constant_per_s": {"rev-vdW-DF2": [12.4, 12.5, 12.7], "r²SCAN+rVV10": [12.8, 12.9, 13.0], "optB88-vdW": [11.5, 11.8, 12.1], "RPBE": [13.0, 13.1, 13.1], "range": [1.5, 1.3, 1.0], "range_without_RPBE": [1.3, 1.1, 0.9]}}, "backward": {"rev-vdW-DF2_zero_point_change_to_the_top_eV": -0.03, "rev-vdW-DF2_prefactor_over_the_top_at_300_°C_per_s": "5.1e+12", "log10_rate_constant_per_s": {"rev-vdW-DF2": [2.1, 4.0, 5.3], "r²SCAN+rVV10": [1.0, 3.1, 4.5], "optB88-vdW": [1.8, 3.7, 5.1], "RPBE": [1.4, 3.4, 4.8], "range": [1.1, 0.9, 0.8], "range_without_RPBE": [1.1, 0.9, 0.8]}}, "from_the_gas": {"about": "Of an ideal gas that is trapped at every collision, and then either leaves or takes this step, on 15 sites a nm². It assumes a free way to where the path begins, which may be a ready hole in the layer, so the real chance may be orders of magnitude lower.", "collisions_per_site_and_s_at_10_Pa": [12000.0, 11000.0, 10000.0], "log10_chance_per_collision_if_the_way_in_is_free": {"rev-vdW-DF2": [0.0, 0.0, 0.0], "r²SCAN+rVV10": [0.0, 0.0, 0.0], "optB88-vdW": [0.0, 0.0, 0.0], "RPBE": [-4.0, -4.1, -4.1], "range": [4.0, 4.1, 4.1], "range_without_RPBE": [0.0, 0.0, 0.0]}}}, "in_rev-vdW-DF2": {"apart": {"HCOOH*": "O to 2 Mo; C to 1 Mo; O to 1 Mo", "H*": "H to 2 Mo", "COOH*": "O to 2 Mo; C to 3 Mo"}, "along_the_path": {"before": {"eV_against_the_top_on_the_structures_mesh": -0.01, "parting_C2–H3_Å": 1.26, "bonded": "O to 2 Mo; C to 2 Mo; H to 1 Mo"}, "top": {"eV_against_the_top_on_the_structures_mesh": 0.0, "parting_C2–H3_Å": 1.4, "bonded": "O to 2 Mo; C to 2 Mo; H to 1 Mo"}, "after": {"eV_against_the_top_on_the_structures_mesh": -0.9, "parting_C2–H3_Å": 2.92, "bonded": "O to 2 Mo; C to 2 Mo; H to 3 Mo"}}, "at_the_top": {"bonds_to_the_slab_Å": {"O1–Mo(s)": [2.21, 2.25], "C2–Mo(s)": [2.13, 2.6], "H3–Mo(s)": [1.83]}, "own_bonds_Å": {"O1–C2": 1.35, "C2–H3": 1.4, "C2–O4": 1.38, "O4–H5": 0.99}, "bader_charge_e": -0.96, "bader_charges_e": {"O1": -1.12, "C2": 0.81, "H3": -0.12, "O4": -1.08, "H5": 0.55}, "work_function_eV": {"the_layer_alone": 3.26, "with_it": 3.43}, "wavenumbers_cm-1": "425i 115 162 265 284 381 525 560 679 832 998 1093 1286 1651 3421", "to_the_nearest_spectators_Å": ["H3–H(l) 2.30", "O1–H(l) 2.36", "O1–H(l) 2.40"], "structure_Å": "O1 0.00 0.00 1.43; C2 -0.71 -1.05 0.98; H3 -2.01 -0.58 0.74; O4 -0.83 -2.04 1.92; H5 -1.32 -2.77 1.46; Mo(s) -0.46 1.56 -0.12; Mo(s) 1.54 -0.35 -0.12; Mo(s) -1.48 -0.81 -1.00; H(l) -3.81 -1.63 1.72; H(l) -1.09 1.23 3.12; H(l) 1.44 -0.83 3.16"}}, "doubts": ["The barrier to getting through the layer from the gas has no estimate here, and may be what limits this step."], "run_times": ["a search for a fragment's layers with the learned potential PET-MAD (156 atoms): 4,475 s on 16 vCPUs (AMD EPYC).", "anneals by molecular dynamics, and relaxations with a learned potential, and not DFT (102 atoms): 119 s on one shared H100.", "relaxations with a learned potential, and not DFT (102 atoms): 2 s on one shared H100.", "rev-vdW-DF2 relaxation of a slab in our DFT code, 4 runs (102 atoms): 130 to 244 s each on 16 vCPUs (AMD EPYC, Intel Xeon).", "rev-vdW-DF2 single point on a slab in our DFT code, with a search for lower electronic states, 3 runs (102 to 107 atoms): 28 to 530 s each on 16 vCPUs (AMD EPYC).", "a search for a fragment's poses with the learned potential PET-MAD (71 atoms): 361 s on 16 vCPUs (Intel Xeon).", "a search for a step's saddles with the learned potential PET-MAD, 2 runs (71 to 107 atoms): 384 to 2,013 s each on 16 vCPUs (AMD EPYC).", "a search for a fragment's poses among spectators with the learned potential PET-MAD (107 atoms): 609 s on 16 vCPUs (AMD EPYC).", "rev-vdW-DF2 search for a saddle and its ends in our DFT code, with the learned potential PET-MAD choosing the steps (107 atoms): 627 s on 16 vCPUs (AMD EPYC).", "r²SCAN+rVV10 single point on a slab in our DFT code, with a search for lower electronic states, 2 runs (102 to 107 atoms): 228 to 382 s each on 16 vCPUs (AMD EPYC, Intel Xeon).", "optB88-vdW single point on a slab in our DFT code, with a search for lower electronic states, 2 runs (102 to 107 atoms): 95 s each on 16 vCPUs (AMD EPYC, Intel Xeon).", "RPBE single point on a slab in our DFT code, with a search for lower electronic states, 2 runs (102 to 107 atoms): 81 to 95 s each on 16 vCPUs (AMD EPYC, Intel Xeon).", "rev-vdW-DF2 force constants of an adsorbate by finite differences in our DFT code (107 atoms): 1,300 s on 16 vCPUs (Intel Xeon)."]}